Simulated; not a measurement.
{"formula": "C10H14N3O8P", "space_group": "P-1", "property": "orbital make-up of the electronic states", "method": {"name": "r²SCAN+rVV10, with Löwdin's projections of the states", "program": "our DFT code", "known_error": "In our tests on 61 crystals, our DFT code and VASP agreed within 0.05 eV on a centre and 1 point on a share nine times in ten, but another choice of orbitals often changes a share by 10 to 60% of itself, and typically moves a centre by 0.1 eV, or by 0.3 for an early metal's d and 0.7 for a metal's p."}, "notes": ["Our DFT code projects the states on free atoms' orbitals, made orthogonal by Löwdin's method, and our own script averages over energy, so counts and shares are approximate.", "A shell's centre is the mean energy of the middle 80% of its filled states, over all its element's atoms, and its marks are the means around their 10% and 90% points. Its count includes its share of the bonds, so a formally empty shell has one too.", "What a shell has below the lowest energy that is counted, as in the 2s bands of N, O and F, is left out, so its count can be short.", "Energies are from the valence-band top, and states are counted down to −12 eV. A shell may have gaps between its marks, so its centre is a mean and needn't be a level. Weight in a distant band can pull a mark far out, and the centre too.", "The shares of the highest filled and the lowest empty state are means over any states that are degenerate with them. Those within 0.3 eV can differ, since a flatter band nearby can outweigh that state.", "The rest of the states lies in shells that aren't named, such as most elements' outer s, or in no orbital, as between the atoms.", "The remaining notes are on the crystal's structure and ground state.", "In a crystal of molecules, the gap in r²SCAN+rVV10 was typically 35 to 45% narrower than by G₀W₀ in our tests."], "caution": "The crystal's structure or ground state is in some doubt; see the notes after the results.", "values": {"filled_shells": {"C 2p": {"electrons_per_atom": 2.9, "centre_eV": -4.74, "lower_mark_eV": -8.4, "upper_mark_eV": -1.5}, "H 1s": {"electrons_per_atom": 0.6, "centre_eV": -4.97, "lower_mark_eV": -9.1, "upper_mark_eV": -2.8}, "P 3p": {"electrons_per_atom": 2.1, "centre_eV": -4.23, "lower_mark_eV": -8.7, "upper_mark_eV": -1.6}, "O 2p": {"electrons_per_atom": 4.5, "centre_eV": -3.25, "lower_mark_eV": -8.0, "upper_mark_eV": -0.6}, "N 2p": {"electrons_per_atom": 1.9, "centre_eV": -7.65, "lower_mark_eV": -8.4, "upper_mark_eV": -6.2}}, "shares_within_0.3_eV_of_the_valence_band_top_percent": {"O 2p": 63, "C 2p": 31, "H 1s": 1, "N 2p": 1, "P 3p": 1, "the rest": 2}, "shares_within_0.3_eV_of_the_conduction_band_bottom_percent": {"O 2p": 41, "C 2p": 33, "N 2p": 23, "the rest": 3}, "shares_of_the_highest_filled_state_percent": {"C 2p": 53, "O 2p": 43, "N 2p": 1, "P 3p": 1, "H 1s": 1, "the rest": 1}, "shares_of_the_lowest_empty_state_percent": {"O 2p": 38, "C 2p": 37, "N 2p": 21, "H 1s": 1, "the rest": 3}}, "structure": {"cell": {"a": 6.791, "b": 10.573, "c": 10.597, "alpha": 107.92, "beta": 101.11, "gamma": 104.46}, "sites": [["C", "2i", 0.0252, 0.374, 0.3407], ["C", "2i", 0.1508, 0.8778, 0.9195], ["C", "2i", 0.2045, 0.3564, 0.1075], ["C", "2i", 0.2064, 0.6021, 0.9086], ["C", "2i", 0.2226, -0.0089, 0.5597], ["C", "2i", 0.2293, 0.9344, 0.4169], ["C", "2i", 0.3137, 0.0178, 0.3501], ["C", "2i", 0.3239, 0.1441, 0.624], ["C", "2i", 0.3928, 0.1629, 0.4176], ["C", "2i", 0.3948, 0.2273, 0.5542], ["H", "2i", 0.073, 0.9461, 0.7737], ["H", "2i", 0.1604, 0.4713, 0.3882], ["H", "2i", 0.0602, 0.2938, 0.3769], ["H", "2i", 0.1127, 0.6061, 0.6298], ["H", "2i", 0.1636, 0.3316, -0.0041], ["H", "2i", 0.1281, 0.4883, 0.8588], ["H", "2i", 0.1526, 0.9118, 0.0282], ["H", "2i", 0.2973, 0.4679, 0.1619], ["H", "2i", 0.2378, 0.6345, 0.0205], ["H", "2i", 0.2983, 0.2925, 0.132], ["H", "2i", 0.3136, 0.9095, 0.9134], ["H", "2i", 0.3207, 0.9706, 0.2458], ["H", "2i", 0.3552, 0.6313, 0.8835], ["H", "2i", 0.4593, 0.3408, 0.606], ["P", "2i", 0.0344, 0.6853, 0.8439], ["O", "2i", 0.019, 0.9345, 0.8504], ["O", "2i", 0.112, 0.7036, 0.3999], ["O", "2i", 0.1366, 0.7429, 0.2138], ["O", "2i", 0.1322, 0.9194, 0.6178], ["O", "2i", 0.3838, 0.1483, 0.8465], ["O", "2i", 0.3669, 0.3387, 0.8142], ["O", "2i", 0.4614, 0.6233, 0.5963], ["O", "2i", 0.5006, 0.1874, 0.2318], ["N", "2i", 0.153, 0.7847, 0.3397], ["N", "2i", 0.3581, 0.2144, 0.7712], ["N", "2i", 0.4831, 0.2475, 0.3467]], "relaxed_in": "r²SCAN+rVV10", "starting_structure": "a measured one from the Crystallography Open Database"}, "ground_state": {"method": "r²SCAN+rVV10", "program": "our DFT code", "energy_above_hull_meV_per_atom": 550, "magnetic_order": "none"}, "notes_on_the_results": {"notes": ["The remaining notes are on the crystal's structure and ground state.", "The crystal's relaxation moved far from the starting structure.", "Its volume ends 10% smaller and its cell's a ends 8% shorter than in the measured structure from which it began. The calculation leaves out thermal and zero-point expansion."]}, "run_times": {"this_property": ["Our DFT code, r²SCAN+rVV10 single point with density of states (72 atoms, 36 k-points, 324-point k-mesh for the density of states): 2.2 min on 16 vCPUs (AMD EPYC)."]}}